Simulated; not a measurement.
{"series": "Films of Pd3Be (space group Cmcm) with diffuse faces", "what_changes": "the face and the current's direction", "about": "These values are gathered from the members' own records, and the series may have further members that aren't given here. A pair of members is compared in the methods that have both. The methods disagree on it if two put it in opposite orders, each by more than any stated margin, and it's otherwise too close to tell if one is within that margin. Signs are counted likewise. A percentage is null where the mean size is within the margin. Agreement between methods doesn't show that they're right.", "quantities": [{"quantity": "the resistivity at 10 nm and 295 K, in µΩ cm", "methods_and_checks": ["Plane-wave PAW DFT, on perfect crystals, each at its functional's own 0 K lattice. Each film or square line is a flawless single crystal at 295 K, with the bulk's bands, and with walls that are assumed to scatter every electron diffusely. Grain boundaries, liners, surface states and confinement are left out, so the narrowest widths only show that model's limit. It's solved in the relaxation-time approximation, in which each state takes the transport time of the nearest patch of the Fermi surface in the bulk's full Boltzmann solution for scattering by phonons. A mean is over 192 evenly spread orientations, as for long grains in series. This model passed its lab check on elemental metals' films. With diffuse faces the main method differed from 16 measured rises in resistivity of thin single-crystal films, of 6 elemental metals and nearly all from one laboratory, by 39% on average (12 too low), where our limit for passing is 50%, and gave about half of the one magnet's. It differed from 12 less certain values by a factor of 1.5 on average. An earlier study of this model missed a stricter limit on more films. Lines are unchecked. No compound has a firm check. The indices count a conventional cell whose a, b and c are 2.87, 9.54 and 7.63 Å."], "members": [{"member": "(001), with the current along [100]", "r²SCAN": 5.78, "PBEsol": 6.1, "RPBE": 6.4, "r²SCAN with spin–orbit coupling": 5.87}, {"member": "(001), with the current at right angles to [100]", "r²SCAN": 12.8, "PBEsol": 14.6, "RPBE": 13.8, "r²SCAN with spin–orbit coupling": 13.2}, {"member": "(100), with the current along [001]", "r²SCAN": 17.7, "PBEsol": 21.7, "RPBE": 19.2, "r²SCAN with spin–orbit coupling": 18.4}, {"member": "(100), with the current at right angles to [001]", "r²SCAN": 13.7, "PBEsol": 16.4, "RPBE": 14.7, "r²SCAN with spin–orbit coupling": 14.4}, {"member": "(010), with the current along [100]", "r²SCAN": 5.96, "PBEsol": 6.03, "RPBE": 6.65, "r²SCAN with spin–orbit coupling": 6.03}, {"member": "(010), with the current at right angles to [100]", "r²SCAN": 13.7, "PBEsol": 17.6, "RPBE": 15.3, "r²SCAN with spin–orbit coupling": 14.1}, {"member": "(110), with the current along [1-10]", "r²SCAN": 11.3, "PBEsol": 14.0, "RPBE": 12.3, "r²SCAN with spin–orbit coupling": 11.9}, {"member": "(110), with the current at right angles to [1-10]", "r²SCAN": 16.6, "PBEsol": 20.5, "RPBE": 18.1, "r²SCAN with spin–orbit coupling": 17.3}, {"member": "(101), with the current along [10-1]", "r²SCAN": 14.3, "PBEsol": 17.8, "RPBE": 15.7, "r²SCAN with spin–orbit coupling": 14.9}, {"member": "(101), with the current at right angles to [10-1]", "r²SCAN": 12.5, "PBEsol": 15.1, "RPBE": 13.5, "r²SCAN with spin–orbit coupling": 13.2}, {"member": "(011), with the current along [100]", "r²SCAN": 5.58, "PBEsol": 5.92, "RPBE": 6.22, "r²SCAN with spin–orbit coupling": 5.76}, {"member": "(011), with the current at right angles to [100]", "r²SCAN": 10.9, "PBEsol": 12.9, "RPBE": 11.9, "r²SCAN with spin–orbit coupling": 11.6}, {"member": "(111), with the current along [1-10]", "r²SCAN": 11.1, "PBEsol": 13.6, "RPBE": 12.1, "r²SCAN with spin–orbit coupling": 11.7}, {"member": "(111), with the current at right angles to [1-10]", "r²SCAN": 14.2, "PBEsol": 17.6, "RPBE": 15.6, "r²SCAN with spin–orbit coupling": 14.7}], "agreement": {"margin": 0.1, "all methods": {"on_each_member's_sign": {"agree": 14, "disagree": 0}, "on_each_pair's_order": {"agree": 85, "disagree": 2, "too_close_to_tell": 4}}, "PBEsol against r²SCAN": {"on_each_member's_sign": {"agree": 14, "disagree": 0}, "on_each_pair's_order": {"agree": 86, "disagree": 1, "too_close_to_tell": 4}, "mean_difference": 2.41, "mean_absolute_difference_as_percent_of_the_mean_size": 20.3, "mean_absolute_difference_in_changes_between_members_as_percent_of_their_mean_size": 36.0}, "RPBE against r²SCAN": {"on_each_member's_sign": {"agree": 14, "disagree": 0}, "on_each_pair's_order": {"agree": 89, "disagree": 0, "too_close_to_tell": 2}, "mean_difference": 1.1, "mean_absolute_difference_as_percent_of_the_mean_size": 9.2, "mean_absolute_difference_in_changes_between_members_as_percent_of_their_mean_size": 8.7}, "r²SCAN with spin–orbit coupling against r²SCAN": {"on_each_member's_sign": {"agree": 14, "disagree": 0}, "on_each_pair's_order": {"agree": 87, "disagree": 0, "too_close_to_tell": 4}, "mean_difference": 0.496, "mean_absolute_difference_as_percent_of_the_mean_size": 4.2, "mean_absolute_difference_in_changes_between_members_as_percent_of_their_mean_size": 5.9}}}]}